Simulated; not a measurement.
{"formula": "Y2Sc3S6", "space_group": "C2/m", "property": "Bader charges", "method": {"name": "r²SCAN, with Bader's analysis of the density", "program": "our DFT code", "known_error": "In our tests on over 100 crystals, our DFT code's and VASP's mean charges of an element differed by 0.01 e in the median, and by about 0.3 e at most, in perchlorates, where our DFT code's match a calculation with all the electrons."}, "notes": ["A Bader charge is not an oxidation state: in a salt it's usually smaller, and in an alloy it also counts how the atoms share the space.", "Our own script averages the atoms' charges, and gives any maximum of the density on a bond between two like atoms of a non-metal or metalloid to those atoms.", "Electrons between the atoms, as in an electride, count as an atom's unless the density has a maximum there."], "structure": {"cell": {"a": 6.499, "b": 11.231, "c": 6.595, "beta": 109.18}, "sites": [["Y", "4g", 0, 0.1661, 0], ["Sc", "2c", 0, 0, 0.5], ["Sc", "4h", 0, 0.3368, 0.5], ["S", "4i", 0.2569, 0, 0.261], ["S", "8j", 0.2453, 0.1661, 0.7344]], "relaxed_in": "r²SCAN", "starting_structure": "a calculated one from the Alexandria database"}, "values": {"mean_charges_e": {"Y": 1.86, "Sc": 1.73, "S": -1.48}, "mean_basin_volumes_Å3": {"Y": 14.6, "Sc": 10.6, "S": 27.7}}, "ground_state": {"method": "r²SCAN", "program": "our DFT code", "energy_above_hull_meV_per_atom": 3, "magnetic_order": "none"}, "run_times": {"this_property": ["Our DFT code, r²SCAN single point with Bader charges (11 atoms, 448 k-points): 12 s on 16 vCPUs (AMD EPYC)."]}}